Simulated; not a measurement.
{"formula": "Cs2NaCaCl5", "space_group": "Cmc2_1", "property": "band gap", "method": {"name": "HSE06, without phonons or spin–orbit coupling, but for the values that name the coupling", "program": "dft"}, "notes": ["Coordinates of k are in the reciprocal axes of the conventional cell."], "caution": "The crystal's structure or ground state is in some doubt; see the notes after the results.", "values": {"band_gap_eV": 6.25, "gap_type": "direct", "valence_top_at": "Γ", "conduction_bottom_at": "Γ", "least_direct_gap_eV": 6.25, "band_gap_with_spin_orbit_eV": 6.2}, "structure": {"cell": {"a": 4.29, "b": 18.511, "c": 14.25}, "sites": [["Cs", "4a", 0, 0.1073, 0], ["Cs", "4a", 0, 0.1399, 0.3947], ["Na", "4a", 0, 0.4891, 0.2217], ["Ca", "4a", 0, 0.2062, 0.6823], ["Cl", "4a", 0, 0.0623, 0.6374], ["Cl", "4a", 0, 0.2833, 0.0588], ["Cl", "4a", 0, 0.3142, 0.3058], ["Cl", "4a", 0, 0.3546, 0.6949], ["Cl", "4a", 0, 0.495, 0.9021]], "relaxed_in": "r²SCAN+rVV10", "starting_structure": "a calculated one from the Alexandria database"}, "ground_state": {"method": "r²SCAN+rVV10", "program": "dft", "energy_above_hull_meV_per_atom": 61, "band_gap_eV": 5.46, "magnetic_order": "none"}, "notes_on_the_results": {"notes": ["The valence bands are as high at a point near k = (0.09, 0.01, 0), to within 0.01 eV.", "The gap with spin–orbit coupling is HSE06's, less the 0.05 eV that the coupling takes from the gap in r²SCAN on this structure.", "The remaining notes are on the crystal's structure and ground state.", "The crystal's relaxation moved far from the starting structure."], "on_the_method": {"known_error": "In our tests on 19 halides to which it gave over 6 eV, HSE06 was 2 eV narrower than the measured gap on average."}}, "run_times": {"this_property": ["HSE06 single point with band energies (18 atoms, 10 k-points, bands at 5 k-points): 30 s on 16 vCPUs (Intel Xeon).", "r²SCAN single point, 2 runs (18 atoms): 18 s (20 k-points) and 42 s (80 k-points) on 4 vCPUs (Intel Xeon).", "r²SCAN single point with band energies, 2 runs (18 atoms, 20 k-points): 14 s (bands at 19 k-points) and 33 s (bands at 55 k-points) on 16 vCPUs (Intel Xeon).", "r²SCAN+SOC single point with band energies (18 atoms, 20 k-points, with a search for the band edges over many further k-points): 66 s on 16 vCPUs (AMD EPYC).", "Together these used 42 vCPU-minutes.", "Of these, the runs added for a study of the band edges with spin–orbit coupling (methods run: r²SCAN, r²SCAN+SOC) used 34 vCPU-minutes.", "A calculation may also rest on runs that weren't added for it."]}}